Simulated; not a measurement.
{"formula": "HfFePtAl", "space_group": "F-43m", "property": "Bader charges", "method": {"name": "r²SCAN, with Bader's analysis of the density", "program": "our DFT code", "known_error": "In our tests on over 100 crystals, our DFT code's and VASP's mean charges of an element differed by 0.01 e in the median, and by about 0.3 e at most, in perchlorates, where our DFT code's match a calculation with all the electrons."}, "notes": ["A Bader charge is not an oxidation state: in a salt it's usually smaller, and in an alloy it also counts how the atoms share the space.", "Our own script averages the atoms' charges, and gives any maximum of the density on a bond between two like atoms of a non-metal or metalloid to those atoms.", "Electrons between the atoms, as in an electride, count as an atom's unless the density has a maximum there.", "The values leave out spin–orbit coupling.", "The remaining notes are on the crystal's structure and ground state.", "r²SCAN puts the magnetic metals Cr, Fe and Co too low in energy beside many of their compounds, so one that has been made can seem unstable, most of all where that element is among its competing phases.", "r²SCAN can give a metal moments that are too large, or that the real one lacks, and can choose the wrong order."], "caution": "The crystal's structure or ground state is in some doubt; see the notes after the results.", "values": {"mean_charges_e": {"Hf": 1.64, "Fe": -0.6, "Pt": -2.61, "Al": 1.57}, "mean_basin_volumes_Å3": {"Hf": 12.4, "Fe": 15.2, "Pt": 25.7, "Al": 7.7}}, "structure": {"cell": {"a": 6.252}, "sites": [["Hf", "4a", 0, 0, 0], ["Fe", "4c", 0.25, 0.25, 0.25], ["Pt", "4d", 0.75, 0.75, 0.75], ["Al", "4b", 0.5, 0.5, 0.5]], "relaxed_in": "r²SCAN", "starting_structure": "a calculated one from the Open Quantum Materials Database"}, "ground_state": {"method": "r²SCAN", "program": "our DFT code", "energy_above_hull_meV_per_atom": 114, "magnetic_order": "antiferromagnetic"}, "notes_on_the_results": {"notes": ["The remaining notes are on the crystal's structure and ground state.", "In its magnetic order, a distortion strains the crystal by up to 0.2%, which is averaged out in the structure that is given."]}, "run_times": {"this_property": ["Our DFT code, r²SCAN single point with Bader charges (8 atoms, 720 k-points, spin-polarised): 1.9 min on 4 vCPUs (Intel Xeon)."]}}